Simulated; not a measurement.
{"formula": "Ba3AlS5", "space_group": "I4/mcm", "property": "band gap", "method": {"name": "HSE06, without phonons or spin–orbit coupling", "program": "dft", "known_error": "In our tests HSE06 left no gap in two magnets that are measured to have one of about 1 eV or more."}, "notes": ["The calculation keeps the crystal's symmetry, so it could miss a gap that needs orbitals or charges to order, or atoms to pair.", "The remaining notes are on the crystal's structure and ground state.", "r²SCAN+rVV10 can give a metal moments that are too large, or that the real one lacks, and can choose the wrong order."], "values": {"band_gap_eV": 0.0}, "structure": {"cell": {"a": 8.384, "c": 13.736}, "sites": [["Ba", "4a", 0, 0, 0.25], ["Ba", "8h", 0.1606, 0.6606, 0], ["Al", "4b", 0, 0.5, 0.25], ["S", "4c", 0, 0, 0], ["S", "16l", 0.1481, 0.6481, 0.35]], "relaxed_in": "r²SCAN+rVV10", "starting_structure": "a calculated one from the Alexandria database"}, "ground_state": {"method": "r²SCAN+rVV10", "program": "dft", "energy_above_hull_meV_per_atom": 88, "band_gap_eV": 0.0, "magnetic_order": "ferromagnetic"}, "notes_on_the_results": {"notes": ["It isn't counted as a half-metal in HSE06: the majority spin has a gap of 4.03 eV, but the Fermi level lies at or beyond its lower edge."]}, "run_times": {"this_property": ["HSE06 single point with band energies (18 atoms, 32 k-points, bands at 9 k-points, spin-polarised): 75 s on 16 vCPUs (AMD EPYC)."]}}